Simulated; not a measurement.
{"formula": "Ti4CrAl3", "space_group": "P4/mmm", "property": "electric field gradients and quadrupole couplings", "method": {"name": "r²SCAN", "program": "dft", "known_error": "In our tests on 74 crystals, none a known magnet or with a U, 83 quadrupole couplings lay typically 10% from the measured ones, but small ones can be far off, and in four salts with nearly degenerate d orbitals Fe's Mössbauer splittings were mostly 1.6 to 3 times too large."}, "notes": ["The gradients are for atoms at rest. Vzz is the tensor's principal value of largest size. A coupling is the size of eQVzz/h, for the isotope's tabulated quadrupole moment Q (Stone, IAEA, INDC(NDS)-0833, 2021). A site's number counts its element's sites in the structure's order.", "The gradients are those of the magnetic state, whose order, uneven filling of the orbitals or slight distortion can give a site a gradient or an asymmetry that the structure's symmetry forbids. Where it makes a site's atoms differ, the largest is given. An NQR line leaves out the hyperfine field of that order, which would split it.", "The remaining notes are on the crystal's structure and ground state.", "r²SCAN puts the magnetic metals Cr, Fe and Co too low in energy beside many of their compounds, so one that has been made can seem unstable, most of all where that element is among its competing phases.", "r²SCAN can give a metal moments that are too large, or that the real one lacks, and can choose the wrong order."], "caution": "Some of these results are doubtful; see the notes after them.", "structure": {"cell": {"a": 3.074, "c": 13.191}, "sites": [["Ti", "2g", 0, 0, 0.1047], ["Ti", "2g", 0, 0, 0.3677], ["Cr", "1c", 0.5, 0.5, 0], ["Al", "1d", 0.5, 0.5, 0.5], ["Al", "2h", 0.5, 0.5, 0.2359]], "relaxed_in": "r²SCAN", "starting_structure": "a calculated one from the Alexandria database"}, "values": {"sites": {"Ti1": {"Vzz_1e21_V_per_m2": 1.59, "asymmetry": 0.0, "isotope": "49Ti", "quadrupole_coupling_size_MHz": 9.49, "highest_NQR_line_MHz": 2.03}, "Ti2": {"Vzz_1e21_V_per_m2": 1.57, "asymmetry": 0.0, "isotope": "49Ti", "quadrupole_coupling_size_MHz": 9.39, "highest_NQR_line_MHz": 2.01}, "Cr": {"Vzz_1e21_V_per_m2": 4.34, "asymmetry": 0.0, "isotope": "53Cr", "quadrupole_coupling_size_MHz": 15.7, "highest_NQR_line_MHz": 7.86}, "Al1": {"Vzz_1e21_V_per_m2": -0.98, "asymmetry": 0.0, "Vzz_axis": "along c", "isotope": "27Al", "quadrupole_coupling_size_MHz": 3.47, "highest_NQR_line_MHz": 1.04}, "Al2": {"Vzz_1e21_V_per_m2": -0.9, "asymmetry": 0.0, "Vzz_axis": "along c (towards a neighbouring Cr)", "isotope": "27Al", "quadrupole_coupling_size_MHz": 3.2, "highest_NQR_line_MHz": 0.961}}}, "ground_state": {"method": "r²SCAN", "program": "dft", "energy_above_hull_meV_per_atom": 71, "magnetic_order": "ferrimagnetic"}, "notes_on_the_results": {"notes": ["By Löwdin's projections, Al1's p orbital along the axis of Vzz holds 0.88 electrons, and the two across it 0.80 each on average; Al2's p orbital along the axis of Vzz holds 0.92 electrons, and the two across it 0.83 each on average. These counts move charge from anions to cations, so they compare only between sites with like neighbours, and to about 0.03 electron. In our tests an imbalance of under 0.2 electron followed the gradient poorly.", "At Ti1, Ti2 and Cr, a coarser mesh of k-points may change the gradient by up to a quarter, or by 0.04 × 10²¹ V/m² where it is small."]}, "run_times": {"this_property": ["r²SCAN single point with electric field gradients, 2 runs (8 atoms, spin-polarised): 36 s (1,452 k-points) and 92 s (3,136 k-points) on 16 vCPUs (AMD EPYC).", "r²SCAN single point (8 atoms, 784 k-points, spin-polarised): 1.8 min on 4 vCPUs (AMD EPYC).", "Together these used 41 vCPU-minutes."]}}